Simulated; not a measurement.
{"formula": "Sr6N3Cl2F", "space_group": "P-3m1", "property": "effective masses", "method": {"name": "r²SCAN without spin–orbit coupling or phonons, as the bare bands' conductivity masses, averaged over each edge's carriers at 300 K", "program": "The DFT code and BoltzTraP2 26.3.1", "known_error": "We have no test on bands as narrow as its holes', whose masses depend strongly on the functional, and whose real carriers often hop as small polarons, while in our tests the electrons' masses of 12 semiconductors were 8% off HSE06's."}, "notes": ["A carrier's mass is the harmonic mean over directions.", "The distance to the next band is the least at one k-point, among the states within 0.1 eV of the edge.", "Values are capped at 50 mₑ. A heavier mass is only rough, and the interpolation's noise can make it far too light.", "The remaining notes are on the crystal's structure and ground state.", "The gap in r²SCAN is typically 20 to 30% too narrow, by our tests."], "structure": {"cell": {"a": 3.851, "c": 20.164}, "sites": [["Sr", "2c", 0, 0, 0.284], ["Sr", "2d", "1/3", "2/3", 0.0669], ["Sr", "2d", "1/3", "2/3", 0.5822], ["N", "1a", 0, 0, 0], ["N", "2d", "1/3", "2/3", 0.3508], ["Cl", "2d", "1/3", "2/3", 0.8245], ["F", "1b", 0, 0, 0.5]], "relaxed_in": "r²SCAN", "starting_structure": "a calculated one, made by putting other elements into a structure from the Materials Project or the Crystallography Open Database and relaxing it with the learned potential PET-OMat"}, "values": {"electron_mass_mₑ": 0.54, "electron_masses_by_direction_mₑ": {"in the ab plane": 0.47, "along c": 0.77}, "electron_density_of_states_mass_mₑ": 0.64, "effective_density_of_conduction_states_at_300_K_per_cm3": 1.3e+19, "conduction_bottom_at": "Γ", "distance_to_the_next_conduction_band_eV": 0.29, "hole_mass_mₑ": 12, "hole_masses_by_direction_mₑ": {"in the ab plane": 8.5, "along c": "over 50"}, "hole_density_of_states_mass_mₑ": 19, "effective_density_of_valence_states_at_300_K_per_cm3": 2.1e+21, "valence_top_at": "M", "distance_to_the_next_valence_band_eV": 0.0}, "ground_state": {"method": "r²SCAN", "program": "dft", "energy_above_hull_meV_per_atom": 3, "magnetic_order": "none"}, "notes_on_the_results": {"notes": ["Holes, whose edge lies at M: 8.49 mₑ in the ab plane and 110 along c, with a harmonic mean of 12.3. Their density-of-states mass, with all bands and valleys, is 19.4 mₑ. At the edge's own wavevector, the next band lies 0.03 eV lower. Among the states within 0.1 eV of the edge, that vertical distance falls to zero."]}, "run_times": {"this_property": ["r²SCAN single point with band energies (12 atoms, 36 k-points, bands at 32 k-points): 23 s on 4 vCPUs (Intel Xeon).", "r²SCAN single point with band energies, 5 runs (12 atoms, 36 k-points): from 11 s (bands at 200 k-points) to 21 s (bands at 320 k-points) on 16 vCPUs (Intel Xeon), summing to 76 s.", "BoltzTraP2, band interpolation and Boltzmann transport (12 atoms, 11 bands, 443 irreducible k-points): 20 s on 4 vCPUs (AMD EPYC).", "Together these used 23 vCPU-minutes."]}}